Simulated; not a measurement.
{"material": "amorphous Si₆₃Mg₂₄B₁₃ oxide", "nominal_atomic_percent": {"B": 4.82, "Mg": 8.91, "O": 62.89, "Si": 23.38}, "how_its_cells_were_made": "The learned potential PET-MAD-S 1.6 cooled 6 melts of about 99 atoms (starting temperature 4100 to 4500 K) at 110 to 120 K/ps, with its pressure corrected to DFT's, to 45% of their starting temperature, and then to 300 K in a few ps. VASP, in r²SCAN+rVV10 without spin, then relaxed each glass's atoms and volume at 0 K. Springs kept the hot anions from pairing. So fast a quench leaves more disorder than a real glass has, and the composition may really crystallise or unmix.", "cell": "Number 6 of 6. One cell's values scatter about the glass's.", "atoms_in_the_cell": {"B": 4, "Mg": 9, "O": 61, "Si": 23}, "structure": {"method": "A learned potential's quench, last relaxed in r²SCAN+rVV10 by our DFT code.", "cubic_cell_side_angstrom": 10.603, "positions_angstrom": {"B": [[1.15, 7.88, 0.17], [0.41, 2.22, 6.04], [3.43, 9.26, 10.53], [3.54, 5.88, 6.38]], "Mg": [[3.35, 4.47, 2.44], [3.29, 3.11, 6.97], [8.4, 3.17, 5.41], [8.82, 0.49, 7.28], [1.45, 4.17, 4.77], [1.25, 7.55, 5.64], [2.01, 7.79, 8.29], [6.64, 0.97, 9.72], [3.04, 7.53, 2.63]], "O": [[1.82, 0.15, 5.42], [0.06, 1.05, 6.79], [2.19, 8.43, 4.13], [7.97, 9.6, 4.47], [4.22, 4.42, 8.56], [9.07, 0.91, 2.91], [0.48, 4.87, 0.76], [5.64, 10.04, 2.99], [7.55, 1.58, 6.14], [2.2, 1.35, 0.71], [2.42, 8.43, 10.12], [9.26, 0.05, 10.56], [0.07, 2.25, 10.12], [4.85, 6.36, 6.68], [7.1, 5.48, 2.12], [2.19, 2.92, 3.05], [10.52, 9.59, 4.02], [5.59, 2.51, 9.66], [0.27, 8.9, 0.49], [6.72, 1.97, 2.99], [1.27, 0.3, 8.85], [8.79, 9.06, 2.06], [6.62, 7.27, 3.92], [8.84, 3.5, 2.6], [3.34, 4.72, 5.7], [6.96, 4.56, 8.59], [6.11, 7.86, 1.49], [5.2, 1.15, 5.0], [6.36, 10.29, 0.45], [3.95, 9.11, 1.19], [8.13, 2.14, 0.64], [2.6, 2.57, 9.13], [4.01, 10.16, 9.66], [4.5, 6.15, 2.7], [5.64, 0.37, 7.64], [8.34, 1.65, 8.78], [8.74, 4.74, 6.74], [2.0, 0.16, 2.85], [8.57, 7.34, 5.61], [10.2, 2.79, 5.12], [2.5, 6.65, 6.82], [1.76, 4.88, 9.06], [4.23, 1.55, 2.47], [9.75, 6.06, 2.54], [5.41, 2.88, 7.01], [1.13, 9.03, 7.1], [3.39, 4.32, 0.56], [4.05, 8.76, 7.54], [1.51, 7.15, 1.39], [8.31, 5.02, 4.44], [6.21, 8.56, 6.08], [9.64, 4.75, 9.23], [0.6, 6.98, 9.71], [8.35, 8.18, 10.28], [8.48, 6.76, 8.18], [1.59, 2.82, 6.27], [1.74, 5.47, 3.17], [6.22, 7.82, 8.6], [3.1, 0.62, 7.32], [8.26, 9.42, 7.92], [0.16, 5.9, 5.4]], "Si": [[5.44, 1.0, 3.37], [7.84, 8.16, 8.73], [6.03, 6.65, 2.55], [2.58, 1.56, 2.29], [8.41, 5.18, 8.29], [4.18, 10.31, 8.05], [8.16, 2.07, 2.25], [9.21, 1.59, 10.12], [5.98, 1.44, 6.4], [3.04, 4.06, 9.68], [1.54, 1.53, 9.85], [8.5, 5.06, 2.81], [0.43, 5.35, 9.82], [9.3, 9.17, 0.51], [0.7, 5.86, 2.03], [5.65, 3.59, 8.56], [5.35, 7.79, 7.22], [1.45, 0.04, 7.09], [5.61, 9.39, 1.47], [9.11, 9.95, 3.36], [7.33, 8.2, 5.0], [9.19, 5.85, 5.57], [1.53, 9.91, 4.12]]}}, "density": {"method": "The volume that VASP's r²SCAN+rVV10 gave after the learned potential's quench.", "known_error": "It was 4% from the measured density (root mean square) in 45 oxide glasses and dense films.", "g_per_cm3": 2.62}, "thermal_conductivity": {"method": "Calculated by the harmonic theory of Allen and Feldman, in r²SCAN+rVV10 without spin, by our plane-wave PAW DFT code. That relaxed the cell's atoms again at its volume, to 0.003 eV/Å, and found its force constants by perturbation theory, at 500 eV and Γ. They were interpolated to 4×4×4 wavevectors, with the long-ranged forces of the Born charges. A mode's diffusivity sums its couplings to the others by the heat flux, and we gave that sum's delta function a Gaussian's standard deviation of 1.5 meV, which is four spacings of the lower half of the modes. The modes have Bose–Einstein statistics, and the structure is frozen at every temperature. Anharmonicity, the long free paths of sound waves, any electrons' heat and a film's interfaces are left out.", "known_error": "It usually reads low, and it failed its check on films. For about 55 bulk oxide glasses at room temperature, it gave a median 0.8 of the measured value, and 0.65 to 1.1 for eight in ten. About a quarter of those were measured as diffusivities, which we multiplied by our own heat capacities. For 19 oxide and nitride films the median was 0.8 too, but that range was 0.5 to 1.6, and it predicted the changes between one laboratory's films no better than assuming none. In–Zn and In–Ga–Zn oxides read 0.45 to 0.75, and no oxide of Hf or Zr could be checked. Other temperatures are nearly unchecked, and the cold values can be much lower still, as Si₃N₄'s was at 100 K.", "at_300_k_w_per_m_k": 1.02, "along_x_y_and_z_at_300_k_w_per_m_k": [1.1, 0.929, 1.02], "by_temperature_w_per_m_k": {"100 K": 0.486, "150 K": 0.692, "200 K": 0.837, "250 K": 0.941, "300 K": 1.02, "400 K": 1.12, "500 K": 1.19, "600 K": 1.23}}, "dielectric_response": {"method": "Perturbation theory in r²SCAN+rVV10 by our DFT code, on a shifted 2×2×2 mesh, with the ions' part from the harmonic modes at Γ. One soft mode can dominate that part in a cell.", "known_error": "These weren't themselves checked against measurements. In 356 oxide cells both constants were a median 2% above those of a method in VASP, whose static constant erred by about 25% against measured oxides. That one was 1.6 to 1.8 times too high for five of nine films with much La or Zr, and only 0.4 to 0.6 of the four highest measured constants, those of Nb₂O₅, SrTa₂O₆, LaLuO₃ and a bismuth borate.", "electronic_dielectric_constant": 2.45, "static_dielectric_constant": 6.69, "mean_born_charges_e": {"B": 2.24, "Mg": 2.06, "O": -1.67, "Si": 3.23}}, "run_times": ["r²SCAN+rVV10 relaxation, perturbation theory with a field and Allen–Feldman sums in our DFT code (97 atoms): 360 s on 16 vCPUs (AMD EPYC)."]}